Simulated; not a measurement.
{"formula": "La2ZrTiIr2", "space_group": "Ibam", "property": "plasma frequency and Fermi velocity", "method": {"name": "r²SCAN", "program": "The DFT code and BoltzTraP2 26.3.1", "known_error": "In our tests on 28 metals, its plasma frequencies missed the measured ones by 13% in the median and were mostly too high, most of all in the magnets Fe and FeSn, at 1.7 and 2.6 times the measured."}, "notes": ["BoltzTraP2 interpolated the bands from 13328 irreducible k-points. The sums over the Fermi surface are at 300 K, without spin–orbit coupling. The plasma frequency is Drude's, unscreened. All electrons are taken to have one mean free path λ, which isn't calculated. Correlations that make electrons heavier are left out."], "values": {"plasma_frequency_eV": 3.28, "rms_fermi_velocity_1e5_m_per_s": 3.0, "resistivity_times_mean_free_path_1e-16_ohm_m2": 15.0, "lowest_plasma_frequency_eV": 2.95, "highest_plasma_frequency_eV": 3.47, "resistivity_times_mean_free_path_along_best_axis_1e-16_ohm_m2": 13.4, "resistivity_times_mean_free_path_along_worst_axis_1e-16_ohm_m2": 17.4}, "structure": {"cell": {"a": 6.488, "b": 13.435, "c": 6.518}, "sites": [["La", "8j", 0.2221, 0.3137, 0], ["Zr", "4a", 0, 0, 0.25], ["Ti", "4b", 0.5, 0, 0.25], ["Ir", "8j", 0.2334, 0.5958, 0]], "relaxed_in": "r²SCAN", "starting_structure": "a calculated one from the Alexandria database"}, "ground_state": {"method": "r²SCAN", "program": "dft", "energy_above_hull_meV_per_atom": 22, "magnetic_order": "none"}, "notes_on_the_results": {"notes": ["The plasma frequency is 3.47 eV along c, 3.41 along a and 2.95 along b, with a root mean square of 3.28. On their own k-mesh, these sums have 1.09 states per eV and atom at the Fermi level.", "The resistivity times λ is 13.4 × 10⁻¹⁶ Ω m² along c, 14.7 along a and 17.4 along b, with a harmonic mean of 15.0."]}, "run_times": {"this_property": ["r²SCAN single point with band energies, 30 runs (12 atoms, 144 k-points): from 17 s (bands at 48 k-points) to 1.9 min (bands at 1,111 k-points) on 16 vCPUs, summing to 30 min.", "BoltzTraP2, band interpolation and Boltzmann transport, 5 runs (12 atoms, 9 bands): from 2 s (48 irreducible k-points) to 24 s (2,226 irreducible k-points) on 4 vCPUs (Intel Xeon), summing to 37 s.", "BoltzTraP2, band interpolation and Boltzmann transport, 2 runs (12 atoms, 9 bands): 2.1 min (6,482 irreducible k-points) and 9.1 min (13,328 irreducible k-points) on 32 vCPUs (AMD EPYC).", "Together these used 14 vCPU-hours."]}}